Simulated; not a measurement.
{"formula": "Cr2ZrO7", "space_group": "Pnnm", "property": "plasma frequency and Fermi velocity", "method": {"name": "r²SCAN+U (U = 1 eV on Cr)", "program": "The DFT code and BoltzTraP2 26.3.1", "known_error": "In our tests on 28 metals, its plasma frequencies missed the measured ones by 13% in the median and were mostly too high, most of all in the magnets Fe and FeSn, at 1.7 and 2.6 times the measured."}, "notes": ["BoltzTraP2 interpolated the bands from 270 irreducible k-points. The sums over the Fermi surface are at 300 K, without spin–orbit coupling. The plasma frequency is Drude's, unscreened. All electrons are taken to have one mean free path λ, which isn't calculated. Correlations that make electrons heavier are left out.", "These figures depend on the U, and this method can leave a real Mott insulator metallic.", "These are the figures of the magnetic order that is given, and can change much with that order.", "The remaining notes are on the crystal's structure and ground state.", "r²SCAN+U can choose the wrong magnetic order, or give one to a crystal that really has none."], "caution": "Some of these results are doubtful; see the notes after them.", "values": {"plasma_frequency_eV": 0.49, "rms_fermi_velocity_1e5_m_per_s": 1.28, "resistivity_times_mean_free_path_1e-16_ohm_m2": 315, "lowest_plasma_frequency_eV": 0.24, "highest_plasma_frequency_eV": 0.65, "resistivity_times_mean_free_path_along_best_axis_1e-16_ohm_m2": 197, "resistivity_times_mean_free_path_along_worst_axis_1e-16_ohm_m2": 829, "spin_polarisation_of_current_percent": 100}, "structure": {"cell": {"a": 7.205, "b": 8.91, "c": 5.695}, "sites": [["Cr", "4g", 0.1949, 0.3885, 0], ["Zr", "2a", 0, 0, 0], ["O", "2c", 0, 0.5, 0], ["O", "4g", 0.1279, 0.209, 0], ["O", "8h", 0.1823, 0.9272, 0.2584]], "relaxed_in": "r²SCAN+U (U = 1 eV on Cr)", "starting_structure": "a calculated one from the Open Quantum Materials Database"}, "ground_state": {"method": "r²SCAN+U", "program": "dft", "energy_above_hull_meV_per_atom": 119, "magnetic_order": "ferromagnetic"}, "notes_on_the_results": {"notes": ["The plasma frequency is 0.65 eV along a, 0.47 along c and 0.24 along b, with a root mean square of 0.49.", "The resistivity times λ is 197 × 10⁻¹⁶ Ω m² along a, 310 along c and 829 along b, with a harmonic mean of 315.", "The mean plasma frequency is 0.49 eV for the majority spin and 0.00 eV for the minority spin, which add in squares. In these sums the two spins have 0.10 and 0.00 states per eV and atom. With one relaxation time, the current's spin polarisation is 100%, in favour of the majority spin.", "In this method it has few carriers, whose number rests on a slight overlap of the bands, so these figures are only rough.", "The remaining notes are on the crystal's structure and ground state.", "The gap depends on the magnetic order: on the k-points of the final runs in r²SCAN+U, an order with opposed spins at +5.0 meV per Cr has a gap of about 0.4 eV, where the given order has none.", "The crystal comes out as a metal with its U, which suits insulators: a U favours moments, and an order of charges or orbitals that would open a gap can be missed."]}, "run_times": {"this_property": ["r²SCAN+U single point with band energies, 5 runs (20 atoms, 384 k-points, spin-polarised): from 38 s (bands at 45 k-points) to 78 s (bands at 320 k-points) on 16 vCPUs (AMD EPYC), summing to 4.9 min.", "BoltzTraP2, band interpolation and Boltzmann transport, 3 runs (20 atoms, 8 bands): from 3 s (45 irreducible k-points) to 3 s (270 irreducible k-points) on 4 vCPUs (AMD EPYC), summing to 9 s.", "Together these used 79 vCPU-minutes."]}}